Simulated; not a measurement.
{"formula": "Zr2O", "space_group": "P4_2/mnm", "property": "electric field gradients and quadrupole couplings", "method": {"name": "r²SCAN", "program": "dft", "known_error": "In our tests on 74 crystals, 83 quadrupole couplings of various elements lay typically 10% from the measured ones, and within 25% four times in five, though small ones can be far off."}, "notes": ["The gradients are for atoms at rest. Vzz is the tensor's principal value of largest size. A coupling is the size of eQVzz/h, for the isotope's tabulated quadrupole moment Q (Stone, IAEA, INDC(NDS)-0833, 2021)."], "caution": "Some of these results are doubtful; see the notes after them.", "structure": {"cell": {"a": 5.406, "c": 3.29}, "sites": [["Zr", "4f", 0.2889, 0.2889, 0], ["O", "2a", 0, 0, 0]], "relaxed_in": "r²SCAN", "starting_structure": "a calculated one from the Alexandria database"}, "values": {"sites": {"Zr": {"Vzz_1e21_V_per_m2": -0.48, "asymmetry": 0.24, "isotope": "91Zr", "quadrupole_coupling_size_MHz": 2.03, "highest_NQR_line_MHz": 0.602}, "O": {"Vzz_1e21_V_per_m2": 2.11, "asymmetry": 0.33, "Vzz_axis": "along c", "isotope": "17O", "quadrupole_coupling_size_MHz": 1.31, "highest_NQR_line_MHz": 0.384}}}, "ground_state": {"method": "r²SCAN", "program": "dft", "energy_above_hull_meV_per_atom": 58, "magnetic_order": "none"}, "notes_on_the_results": {"notes": ["By Löwdin's projections, O's p orbital along the axis of Vzz holds 1.62 electrons, and the two across it 1.65 each on average. These counts move charge from anions to cations, so they compare only between sites with like neighbours, and to about 0.03 electron. In our tests an imbalance of under 0.2 electron followed the gradient poorly.", "At Zr, a coarser mesh of k-points may change the gradient by up to a quarter, or by 0.04 × 10²¹ V/m² where it is small.", "The remaining notes are on the crystal's structure and ground state.", "The crystal lies 58 meV per atom above another structure of this formula, one from OQMD in space group P-31m."]}, "run_times": {"this_property": ["r²SCAN single point with electric field gradients (6 atoms, 4,114 k-points): 9 s on 16 vCPUs (AMD EPYC).", "r²SCAN single point with electric field gradients (6 atoms, 1,944 k-points): 13 s on 4 vCPUs (AMD EPYC).", "r²SCAN single point (6 atoms, 882 k-points): 10 s on 4 vCPUs (AMD EPYC).", "Together these used 3.9 vCPU-minutes."]}}